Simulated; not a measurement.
{"series": "on α-cristobalite SiO₂(101) with 4.9 single silanols per nm²: first AlL₃ binds at O–H and loses L as HL; and in this step H₂ replaces the grafted group's L with H, releasing HL", "what_changes": "the ligand L", "about": "These values are gathered from the members' own records, and the series may have further members that aren't given here. A pair of members is compared in the methods that have both. The methods disagree on it if two put it in opposite orders, each by more than any stated margin, and it's otherwise too close to tell if one is within that margin. Signs are counted likewise. A percentage is null where the mean size is within the margin. Agreement between methods doesn't show that they're right.", "quantities": [{"quantity": "the barrier from the lowest earlier minimum on the surface to the saddle, in eV", "methods_and_checks": [{"for": ["Cl"], "about": "Plane-wave PAW DFT on slabs in VASP 6.6.1, with no zero-point terms. A learned potential proposed the structures, r²SCAN+rVV10 converged them, and any other method is a single point on those. This sort of step missed our check against measurements. Against 4 measured apparent activation energies, of silanes with silica's OH and of water with Al–CH₃, with zero-point terms added, r²SCAN+rVV10 was off by 0.27 eV on average (31% of their mean size), and too low in 2. On the same structures the error was 0.26 eV (30%) in HSE06-D3(BJ), 0.28 eV (33%) in rev-vdW-DF2, 0.48 eV (56%) in RPBE. Of 5 differences over 0.3 eV between those cases, r²SCAN+rVV10 had the right sign in 3, and was off by 0.45 eV (55%) on average. One reference was measured in supercritical CO₂, and one is our slope through two measured rates. No barrier of a metal precursor, or on a nitride, was checked. As a rough test of energies, one molecule's ligand exchanges in r²SCAN+rVV10 released this share of a whole cycle's measured heat, which includes the film's condensation: 72% for Al₂O₃. These checks, and any counts of repeated searches, are from calculations in our DFT code, another code. On our DFT code's structures for 81 cases, VASP's barriers and energies differed from that code's by a mean 0.016 eV in r²SCAN+rVV10 (1.4% of their mean size), by 0.009 eV or less in HSE06-D3(BJ) and RPBE (under 1%), and by 0.031 eV in rev-vdW-DF2 (3%). In the 38 quickest of 64 cases that were repeated whole, r²SCAN+rVV10's values differed by a median 0.013 eV (1%). But three of those searches ended with another path or site, and had values up to fourfold, or 1.5 eV, apart. RPBE has no dispersion term, so can put a state that dispersion binds, as it does a large adsorbed molecule, far too high. The methods' agreement is therefore also counted without it."}, {"for": ["Et", "Me"], "about": "Plane-wave PAW DFT on slabs in VASP 6.6.1, with no zero-point terms. A learned potential proposed the structures, r²SCAN+rVV10 converged them, and any other method is a single point on those. This sort of step missed our check against measurements. Against 4 measured apparent activation energies, of silanes with silica's OH and of water with Al–CH₃, with zero-point terms added, r²SCAN+rVV10 was off by 0.27 eV on average (31% of their mean size), and too low in 2. On the same structures the error was 0.26 eV (30%) in HSE06-D3(BJ), 0.28 eV (33%) in rev-vdW-DF2, 0.48 eV (56%) in RPBE. Of 5 differences over 0.3 eV between those cases, r²SCAN+rVV10 had the right sign in 3, and was off by 0.45 eV (55%) on average. One reference was measured in supercritical CO₂, and one is our slope through two measured rates. No barrier of a metal precursor, or on a nitride, was checked. As a rough test of energies, one molecule's ligand exchanges in r²SCAN+rVV10 released this share of a whole cycle's measured heat, which includes the film's condensation: 72% for Al₂O₃. These checks, and any counts of repeated searches, are from calculations in our DFT code, another code. On our DFT code's structures for 81 cases, VASP's barriers and energies differed from that code's by a mean 0.016 eV in r²SCAN+rVV10 (1.4% of their mean size), by 0.009 eV or less in HSE06-D3(BJ) and RPBE (under 1%), and by 0.031 eV in rev-vdW-DF2 (3%). In the 38 quickest of 64 cases that were repeated whole, r²SCAN+rVV10's values differed by a median 0.013 eV (1%). But three of those searches ended with another path or site, and had values up to fourfold, or 1.5 eV, apart. RPBE has no dispersion term, so can put a state that dispersion binds, as it does a large adsorbed molecule, far too high. The methods' agreement is therefore also counted without it. A value “on a cluster” is a hybrid's on the slab, corrected to the named method on a cluster that is cut from it, and so isn't independent of that hybrid's."}], "members": [{"member": "Cl", "r²SCAN+rVV10": 1.82, "HSE06-D3(BJ)": 1.87, "rev-vdW-DF2": 1.77, "RPBE": 1.98}, {"member": "Et", "note": "Its own record lists a doubt.", "r²SCAN+rVV10": 1.56, "CCSD(T) on a cluster": 1.84, "HSE06-D3(BJ)": 1.58, "rev-vdW-DF2": 1.58, "RPBE": 1.4, "ωB97M-V on a cluster": 1.79}, {"member": "Me", "note": "Its own record lists a doubt.", "r²SCAN+rVV10": 1.65, "CCSD(T) on a cluster": 1.95, "HSE06-D3(BJ)": 1.69, "rev-vdW-DF2": 1.69, "RPBE": 1.58, "ωB97M-V on a cluster": 1.88}], "agreement": {"margin": 0.03, "all methods but RPBE and CCSD(T) on a cluster and ωB97M-V on a cluster": {"on_each_member's_sign": {"agree": 3, "disagree": 0}, "on_each_pair's_order": {"agree": 3, "disagree": 0}}, "all methods": {"on_each_member's_sign": {"agree": 3, "disagree": 0}, "on_each_pair's_order": {"agree": 3, "disagree": 0}}, "HSE06-D3(BJ) against r²SCAN+rVV10": {"on_each_member's_sign": {"agree": 3, "disagree": 0}, "on_each_pair's_order": {"agree": 3, "disagree": 0}, "mean_difference": 0.0367, "mean_absolute_difference_as_percent_of_the_mean_size": 2.2, "mean_absolute_difference_in_changes_between_members_as_percent_of_their_mean_size": 11.5}, "rev-vdW-DF2 against r²SCAN+rVV10": {"on_each_member's_sign": {"agree": 3, "disagree": 0}, "on_each_pair's_order": {"agree": 3, "disagree": 0}, "mean_difference": 0.00333, "mean_absolute_difference_as_percent_of_the_mean_size": 2.2, "mean_absolute_difference_in_changes_between_members_as_percent_of_their_mean_size": 34.6}, "RPBE against r²SCAN+rVV10": {"on_each_member's_sign": {"agree": 3, "disagree": 0}, "on_each_pair's_order": {"agree": 3, "disagree": 0}, "mean_difference": -0.0233, "mean_absolute_difference_as_percent_of_the_mean_size": 7.8, "mean_absolute_difference_in_changes_between_members_as_percent_of_their_mean_size": 123.1}, "CCSD(T) on a cluster against r²SCAN+rVV10": {"on_each_member's_sign": {"agree": 2, "disagree": 0}, "on_each_pair's_order": {"agree": 1, "disagree": 0}, "mean_difference": 0.29, "mean_absolute_difference_as_percent_of_the_mean_size": 18.1, "mean_absolute_difference_in_changes_between_members_as_percent_of_their_mean_size": 22.2}, "ωB97M-V on a cluster against r²SCAN+rVV10": {"on_each_member's_sign": {"agree": 2, "disagree": 0}, "on_each_pair's_order": {"agree": 1, "disagree": 0}, "mean_difference": 0.23, "mean_absolute_difference_as_percent_of_the_mean_size": 14.3, "mean_absolute_difference_in_changes_between_members_as_percent_of_their_mean_size": 0.0}}}, {"quantity": "the largest rise on the whole way from the reactants to the products, any desorption included, in eV", "methods_and_checks": [{"for": ["Cl"], "about": "Plane-wave PAW DFT on slabs in VASP 6.6.1, with no zero-point terms. A learned potential proposed the structures, r²SCAN+rVV10 converged them, and any other method is a single point on those. This sort of step missed our check against measurements. Against 4 measured apparent activation energies, of silanes with silica's OH and of water with Al–CH₃, with zero-point terms added, r²SCAN+rVV10 was off by 0.27 eV on average (31% of their mean size), and too low in 2. On the same structures the error was 0.26 eV (30%) in HSE06-D3(BJ), 0.28 eV (33%) in rev-vdW-DF2, 0.48 eV (56%) in RPBE. Of 5 differences over 0.3 eV between those cases, r²SCAN+rVV10 had the right sign in 3, and was off by 0.45 eV (55%) on average. One reference was measured in supercritical CO₂, and one is our slope through two measured rates. No barrier of a metal precursor, or on a nitride, was checked. As a rough test of energies, one molecule's ligand exchanges in r²SCAN+rVV10 released this share of a whole cycle's measured heat, which includes the film's condensation: 72% for Al₂O₃. These checks, and any counts of repeated searches, are from calculations in our DFT code, another code. On our DFT code's structures for 81 cases, VASP's barriers and energies differed from that code's by a mean 0.016 eV in r²SCAN+rVV10 (1.4% of their mean size), by 0.009 eV or less in HSE06-D3(BJ) and RPBE (under 1%), and by 0.031 eV in rev-vdW-DF2 (3%). In the 38 quickest of 64 cases that were repeated whole, r²SCAN+rVV10's values differed by a median 0.013 eV (1%). But three of those searches ended with another path or site, and had values up to fourfold, or 1.5 eV, apart. RPBE has no dispersion term, so can put a state that dispersion binds, as it does a large adsorbed molecule, far too high. The methods' agreement is therefore also counted without it."}, {"for": ["Et", "Me"], "about": "Plane-wave PAW DFT on slabs in VASP 6.6.1, with no zero-point terms. A learned potential proposed the structures, r²SCAN+rVV10 converged them, and any other method is a single point on those. This sort of step missed our check against measurements. Against 4 measured apparent activation energies, of silanes with silica's OH and of water with Al–CH₃, with zero-point terms added, r²SCAN+rVV10 was off by 0.27 eV on average (31% of their mean size), and too low in 2. On the same structures the error was 0.26 eV (30%) in HSE06-D3(BJ), 0.28 eV (33%) in rev-vdW-DF2, 0.48 eV (56%) in RPBE. Of 5 differences over 0.3 eV between those cases, r²SCAN+rVV10 had the right sign in 3, and was off by 0.45 eV (55%) on average. One reference was measured in supercritical CO₂, and one is our slope through two measured rates. No barrier of a metal precursor, or on a nitride, was checked. As a rough test of energies, one molecule's ligand exchanges in r²SCAN+rVV10 released this share of a whole cycle's measured heat, which includes the film's condensation: 72% for Al₂O₃. These checks, and any counts of repeated searches, are from calculations in our DFT code, another code. On our DFT code's structures for 81 cases, VASP's barriers and energies differed from that code's by a mean 0.016 eV in r²SCAN+rVV10 (1.4% of their mean size), by 0.009 eV or less in HSE06-D3(BJ) and RPBE (under 1%), and by 0.031 eV in rev-vdW-DF2 (3%). In the 38 quickest of 64 cases that were repeated whole, r²SCAN+rVV10's values differed by a median 0.013 eV (1%). But three of those searches ended with another path or site, and had values up to fourfold, or 1.5 eV, apart. RPBE has no dispersion term, so can put a state that dispersion binds, as it does a large adsorbed molecule, far too high. The methods' agreement is therefore also counted without it. A value “on a cluster” is a hybrid's on the slab, corrected to the named method on a cluster that is cut from it, and so isn't independent of that hybrid's."}], "members": [{"member": "Cl", "r²SCAN+rVV10": 1.82, "HSE06-D3(BJ)": 1.87, "rev-vdW-DF2": 1.77, "RPBE": 1.98}, {"member": "Et", "note": "Its own record lists a doubt.", "r²SCAN+rVV10": 1.56, "CCSD(T) on a cluster": 1.84, "HSE06-D3(BJ)": 1.58, "rev-vdW-DF2": 1.58, "RPBE": 1.43, "ωB97M-V on a cluster": 1.79}, {"member": "Me", "note": "Its own record lists a doubt.", "r²SCAN+rVV10": 1.65, "CCSD(T) on a cluster": 1.95, "HSE06-D3(BJ)": 1.69, "rev-vdW-DF2": 1.69, "RPBE": 1.62, "ωB97M-V on a cluster": 1.88}], "agreement": {"margin": 0.03, "all methods but RPBE and CCSD(T) on a cluster and ωB97M-V on a cluster": {"on_each_member's_sign": {"agree": 3, "disagree": 0}, "on_each_pair's_order": {"agree": 3, "disagree": 0}}, "all methods": {"on_each_member's_sign": {"agree": 3, "disagree": 0}, "on_each_pair's_order": {"agree": 3, "disagree": 0}}, "HSE06-D3(BJ) against r²SCAN+rVV10": {"on_each_member's_sign": {"agree": 3, "disagree": 0}, "on_each_pair's_order": {"agree": 3, "disagree": 0}, "mean_difference": 0.0367, "mean_absolute_difference_as_percent_of_the_mean_size": 2.2, "mean_absolute_difference_in_changes_between_members_as_percent_of_their_mean_size": 11.5}, "rev-vdW-DF2 against r²SCAN+rVV10": {"on_each_member's_sign": {"agree": 3, "disagree": 0}, "on_each_pair's_order": {"agree": 3, "disagree": 0}, "mean_difference": 0.00333, "mean_absolute_difference_as_percent_of_the_mean_size": 2.2, "mean_absolute_difference_in_changes_between_members_as_percent_of_their_mean_size": 34.6}, "RPBE against r²SCAN+rVV10": {"on_each_member's_sign": {"agree": 3, "disagree": 0}, "on_each_pair's_order": {"agree": 3, "disagree": 0}, "mean_difference": 0.0, "mean_absolute_difference_as_percent_of_the_mean_size": 6.4, "mean_absolute_difference_in_changes_between_members_as_percent_of_their_mean_size": 111.5}, "CCSD(T) on a cluster against r²SCAN+rVV10": {"on_each_member's_sign": {"agree": 2, "disagree": 0}, "on_each_pair's_order": {"agree": 1, "disagree": 0}, "mean_difference": 0.29, "mean_absolute_difference_as_percent_of_the_mean_size": 18.1, "mean_absolute_difference_in_changes_between_members_as_percent_of_their_mean_size": 22.2}, "ωB97M-V on a cluster against r²SCAN+rVV10": {"on_each_member's_sign": {"agree": 2, "disagree": 0}, "on_each_pair's_order": {"agree": 1, "disagree": 0}, "mean_difference": 0.23, "mean_absolute_difference_as_percent_of_the_mean_size": 14.3, "mean_absolute_difference_in_changes_between_members_as_percent_of_their_mean_size": 0.0}}}, {"quantity": "the saddle's energy from the gas, in eV", "methods_and_checks": [{"for": ["Cl"], "about": "Plane-wave PAW DFT on slabs in VASP 6.6.1, with no zero-point terms. A learned potential proposed the structures, r²SCAN+rVV10 converged them, and any other method is a single point on those. This sort of step missed our check against measurements. Against 4 measured apparent activation energies, of silanes with silica's OH and of water with Al–CH₃, with zero-point terms added, r²SCAN+rVV10 was off by 0.27 eV on average (31% of their mean size), and too low in 2. On the same structures the error was 0.26 eV (30%) in HSE06-D3(BJ), 0.28 eV (33%) in rev-vdW-DF2, 0.48 eV (56%) in RPBE. Of 5 differences over 0.3 eV between those cases, r²SCAN+rVV10 had the right sign in 3, and was off by 0.45 eV (55%) on average. One reference was measured in supercritical CO₂, and one is our slope through two measured rates. No barrier of a metal precursor, or on a nitride, was checked. As a rough test of energies, one molecule's ligand exchanges in r²SCAN+rVV10 released this share of a whole cycle's measured heat, which includes the film's condensation: 72% for Al₂O₃. These checks, and any counts of repeated searches, are from calculations in our DFT code, another code. On our DFT code's structures for 81 cases, VASP's barriers and energies differed from that code's by a mean 0.016 eV in r²SCAN+rVV10 (1.4% of their mean size), by 0.009 eV or less in HSE06-D3(BJ) and RPBE (under 1%), and by 0.031 eV in rev-vdW-DF2 (3%). In the 38 quickest of 64 cases that were repeated whole, r²SCAN+rVV10's values differed by a median 0.013 eV (1%). But three of those searches ended with another path or site, and had values up to fourfold, or 1.5 eV, apart. RPBE has no dispersion term, so can put a state that dispersion binds, as it does a large adsorbed molecule, far too high. The methods' agreement is therefore also counted without it."}, {"for": ["Et", "Me"], "about": "Plane-wave PAW DFT on slabs in VASP 6.6.1, with no zero-point terms. A learned potential proposed the structures, r²SCAN+rVV10 converged them, and any other method is a single point on those. This sort of step missed our check against measurements. Against 4 measured apparent activation energies, of silanes with silica's OH and of water with Al–CH₃, with zero-point terms added, r²SCAN+rVV10 was off by 0.27 eV on average (31% of their mean size), and too low in 2. On the same structures the error was 0.26 eV (30%) in HSE06-D3(BJ), 0.28 eV (33%) in rev-vdW-DF2, 0.48 eV (56%) in RPBE. Of 5 differences over 0.3 eV between those cases, r²SCAN+rVV10 had the right sign in 3, and was off by 0.45 eV (55%) on average. One reference was measured in supercritical CO₂, and one is our slope through two measured rates. No barrier of a metal precursor, or on a nitride, was checked. As a rough test of energies, one molecule's ligand exchanges in r²SCAN+rVV10 released this share of a whole cycle's measured heat, which includes the film's condensation: 72% for Al₂O₃. These checks, and any counts of repeated searches, are from calculations in our DFT code, another code. On our DFT code's structures for 81 cases, VASP's barriers and energies differed from that code's by a mean 0.016 eV in r²SCAN+rVV10 (1.4% of their mean size), by 0.009 eV or less in HSE06-D3(BJ) and RPBE (under 1%), and by 0.031 eV in rev-vdW-DF2 (3%). In the 38 quickest of 64 cases that were repeated whole, r²SCAN+rVV10's values differed by a median 0.013 eV (1%). But three of those searches ended with another path or site, and had values up to fourfold, or 1.5 eV, apart. RPBE has no dispersion term, so can put a state that dispersion binds, as it does a large adsorbed molecule, far too high. The methods' agreement is therefore also counted without it. A value “on a cluster” is a hybrid's on the slab, corrected to the named method on a cluster that is cut from it, and so isn't independent of that hybrid's."}], "members": [{"member": "Cl", "r²SCAN+rVV10": 1.73, "HSE06-D3(BJ)": 1.75, "rev-vdW-DF2": 1.68, "RPBE": 1.98}, {"member": "Et", "note": "Its own record lists a doubt.", "r²SCAN+rVV10": 1.49, "CCSD(T) on a cluster": 1.76, "HSE06-D3(BJ)": 1.49, "rev-vdW-DF2": 1.51, "RPBE": 1.43, "ωB97M-V on a cluster": 1.71}, {"member": "Me", "note": "Its own record lists a doubt.", "r²SCAN+rVV10": 1.6, "CCSD(T) on a cluster": 1.9, "HSE06-D3(BJ)": 1.62, "rev-vdW-DF2": 1.61, "RPBE": 1.62, "ωB97M-V on a cluster": 1.82}], "agreement": {"margin": 0.03, "all methods but RPBE and CCSD(T) on a cluster and ωB97M-V on a cluster": {"on_each_member's_sign": {"agree": 3, "disagree": 0}, "on_each_pair's_order": {"agree": 3, "disagree": 0}}, "all methods": {"on_each_member's_sign": {"agree": 3, "disagree": 0}, "on_each_pair's_order": {"agree": 3, "disagree": 0}}, "HSE06-D3(BJ) against r²SCAN+rVV10": {"on_each_member's_sign": {"agree": 3, "disagree": 0}, "on_each_pair's_order": {"agree": 3, "disagree": 0}, "mean_difference": 0.0133, "mean_absolute_difference_as_percent_of_the_mean_size": 0.8, "mean_absolute_difference_in_changes_between_members_as_percent_of_their_mean_size": 8.3}, "rev-vdW-DF2 against r²SCAN+rVV10": {"on_each_member's_sign": {"agree": 3, "disagree": 0}, "on_each_pair's_order": {"agree": 3, "disagree": 0}, "mean_difference": -0.00667, "mean_absolute_difference_as_percent_of_the_mean_size": 1.7, "mean_absolute_difference_in_changes_between_members_as_percent_of_their_mean_size": 29.2}, "RPBE against r²SCAN+rVV10": {"on_each_member's_sign": {"agree": 3, "disagree": 0}, "on_each_pair's_order": {"agree": 3, "disagree": 0}, "mean_difference": 0.07, "mean_absolute_difference_as_percent_of_the_mean_size": 6.8, "mean_absolute_difference_in_changes_between_members_as_percent_of_their_mean_size": 129.2}, "CCSD(T) on a cluster against r²SCAN+rVV10": {"on_each_member's_sign": {"agree": 2, "disagree": 0}, "on_each_pair's_order": {"agree": 1, "disagree": 0}, "mean_difference": 0.285, "mean_absolute_difference_as_percent_of_the_mean_size": 18.4, "mean_absolute_difference_in_changes_between_members_as_percent_of_their_mean_size": 27.3}, "ωB97M-V on a cluster against r²SCAN+rVV10": {"on_each_member's_sign": {"agree": 2, "disagree": 0}, "on_each_pair's_order": {"agree": 1, "disagree": 0}, "mean_difference": 0.22, "mean_absolute_difference_as_percent_of_the_mean_size": 14.2, "mean_absolute_difference_in_changes_between_members_as_percent_of_their_mean_size": 0.0}}}, {"quantity": "the adsorption energy, in eV", "methods_and_checks": [{"for": ["Cl"], "about": "Plane-wave PAW DFT on slabs in VASP 6.6.1, with no zero-point terms. A learned potential proposed the structures, r²SCAN+rVV10 converged them, and any other method is a single point on those. This sort of step missed our check against measurements. Against 4 measured apparent activation energies, of silanes with silica's OH and of water with Al–CH₃, with zero-point terms added, r²SCAN+rVV10 was off by 0.27 eV on average (31% of their mean size), and too low in 2. On the same structures the error was 0.26 eV (30%) in HSE06-D3(BJ), 0.28 eV (33%) in rev-vdW-DF2, 0.48 eV (56%) in RPBE. Of 5 differences over 0.3 eV between those cases, r²SCAN+rVV10 had the right sign in 3, and was off by 0.45 eV (55%) on average. One reference was measured in supercritical CO₂, and one is our slope through two measured rates. No barrier of a metal precursor, or on a nitride, was checked. As a rough test of energies, one molecule's ligand exchanges in r²SCAN+rVV10 released this share of a whole cycle's measured heat, which includes the film's condensation: 72% for Al₂O₃. These checks, and any counts of repeated searches, are from calculations in our DFT code, another code. On our DFT code's structures for 81 cases, VASP's barriers and energies differed from that code's by a mean 0.016 eV in r²SCAN+rVV10 (1.4% of their mean size), by 0.009 eV or less in HSE06-D3(BJ) and RPBE (under 1%), and by 0.031 eV in rev-vdW-DF2 (3%). In the 38 quickest of 64 cases that were repeated whole, r²SCAN+rVV10's values differed by a median 0.013 eV (1%). But three of those searches ended with another path or site, and had values up to fourfold, or 1.5 eV, apart. RPBE has no dispersion term, so can put a state that dispersion binds, as it does a large adsorbed molecule, far too high. The methods' agreement is therefore also counted without it."}, {"for": ["Et", "Me"], "about": "Plane-wave PAW DFT on slabs in VASP 6.6.1, with no zero-point terms. A learned potential proposed the structures, r²SCAN+rVV10 converged them, and any other method is a single point on those. This sort of step missed our check against measurements. Against 4 measured apparent activation energies, of silanes with silica's OH and of water with Al–CH₃, with zero-point terms added, r²SCAN+rVV10 was off by 0.27 eV on average (31% of their mean size), and too low in 2. On the same structures the error was 0.26 eV (30%) in HSE06-D3(BJ), 0.28 eV (33%) in rev-vdW-DF2, 0.48 eV (56%) in RPBE. Of 5 differences over 0.3 eV between those cases, r²SCAN+rVV10 had the right sign in 3, and was off by 0.45 eV (55%) on average. One reference was measured in supercritical CO₂, and one is our slope through two measured rates. No barrier of a metal precursor, or on a nitride, was checked. As a rough test of energies, one molecule's ligand exchanges in r²SCAN+rVV10 released this share of a whole cycle's measured heat, which includes the film's condensation: 72% for Al₂O₃. These checks, and any counts of repeated searches, are from calculations in our DFT code, another code. On our DFT code's structures for 81 cases, VASP's barriers and energies differed from that code's by a mean 0.016 eV in r²SCAN+rVV10 (1.4% of their mean size), by 0.009 eV or less in HSE06-D3(BJ) and RPBE (under 1%), and by 0.031 eV in rev-vdW-DF2 (3%). In the 38 quickest of 64 cases that were repeated whole, r²SCAN+rVV10's values differed by a median 0.013 eV (1%). But three of those searches ended with another path or site, and had values up to fourfold, or 1.5 eV, apart. RPBE has no dispersion term, so can put a state that dispersion binds, as it does a large adsorbed molecule, far too high. The methods' agreement is therefore also counted without it. A value “on a cluster” is a hybrid's on the slab, corrected to the named method on a cluster that is cut from it, and so isn't independent of that hybrid's."}], "members": [{"member": "Cl", "r²SCAN+rVV10": -0.09, "HSE06-D3(BJ)": -0.12, "rev-vdW-DF2": -0.08, "RPBE": 0.0}, {"member": "Et", "note": "Its own record lists a doubt.", "r²SCAN+rVV10": -0.08, "CCSD(T) on a cluster": -0.08, "HSE06-D3(BJ)": -0.09, "rev-vdW-DF2": -0.08, "RPBE": 0.04, "ωB97M-V on a cluster": -0.08}, {"member": "Me", "note": "Its own record lists a doubt.", "r²SCAN+rVV10": -0.06, "CCSD(T) on a cluster": -0.06, "HSE06-D3(BJ)": -0.07, "rev-vdW-DF2": -0.08, "RPBE": 0.03, "ωB97M-V on a cluster": -0.06}], "agreement": {"margin": 0.03, "all methods but RPBE and CCSD(T) on a cluster and ωB97M-V on a cluster": {"on_each_member's_sign": {"agree": 3, "disagree": 0}, "on_each_pair's_order": {"agree": 0, "disagree": 0, "too_close_to_tell": 3}}, "all methods": {"on_each_member's_sign": {"agree": 0, "disagree": 1, "too_close_to_tell": 2}, "on_each_pair's_order": {"agree": 0, "disagree": 0, "too_close_to_tell": 3}}, "HSE06-D3(BJ) against r²SCAN+rVV10": {"on_each_member's_sign": {"agree": 3, "disagree": 0}, "on_each_pair's_order": {"agree": 0, "disagree": 0, "too_close_to_tell": 3}, "mean_difference": -0.0167, "mean_absolute_difference_as_percent_of_the_mean_size": 21.7, "mean_absolute_difference_in_changes_between_members_as_percent_of_their_mean_size": null}, "rev-vdW-DF2 against r²SCAN+rVV10": {"on_each_member's_sign": {"agree": 3, "disagree": 0}, "on_each_pair's_order": {"agree": 0, "disagree": 0, "too_close_to_tell": 3}, "mean_difference": -0.00333, "mean_absolute_difference_as_percent_of_the_mean_size": 13.0, "mean_absolute_difference_in_changes_between_members_as_percent_of_their_mean_size": null}, "RPBE against r²SCAN+rVV10": {"on_each_member's_sign": {"agree": 0, "disagree": 1, "too_close_to_tell": 2}, "on_each_pair's_order": {"agree": 0, "disagree": 0, "too_close_to_tell": 3}, "mean_difference": 0.1, "mean_absolute_difference_as_percent_of_the_mean_size": 130.4, "mean_absolute_difference_in_changes_between_members_as_percent_of_their_mean_size": null}, "CCSD(T) on a cluster against r²SCAN+rVV10": {"on_each_member's_sign": {"agree": 2, "disagree": 0}, "on_each_pair's_order": {"agree": 0, "disagree": 0, "too_close_to_tell": 1}, "mean_difference": 0.0, "mean_absolute_difference_as_percent_of_the_mean_size": 0.0, "mean_absolute_difference_in_changes_between_members_as_percent_of_their_mean_size": null}, "ωB97M-V on a cluster against r²SCAN+rVV10": {"on_each_member's_sign": {"agree": 2, "disagree": 0}, "on_each_pair's_order": {"agree": 0, "disagree": 0, "too_close_to_tell": 1}, "mean_difference": 0.0, "mean_absolute_difference_as_percent_of_the_mean_size": 0.0, "mean_absolute_difference_in_changes_between_members_as_percent_of_their_mean_size": null}}}, {"quantity": "the reaction energy, in eV", "methods_and_checks": [{"for": ["Cl"], "about": "Plane-wave PAW DFT on slabs in VASP 6.6.1, with no zero-point terms. A learned potential proposed the structures, r²SCAN+rVV10 converged them, and any other method is a single point on those. This sort of step missed our check against measurements. Against 4 measured apparent activation energies, of silanes with silica's OH and of water with Al–CH₃, with zero-point terms added, r²SCAN+rVV10 was off by 0.27 eV on average (31% of their mean size), and too low in 2. On the same structures the error was 0.26 eV (30%) in HSE06-D3(BJ), 0.28 eV (33%) in rev-vdW-DF2, 0.48 eV (56%) in RPBE. Of 5 differences over 0.3 eV between those cases, r²SCAN+rVV10 had the right sign in 3, and was off by 0.45 eV (55%) on average. One reference was measured in supercritical CO₂, and one is our slope through two measured rates. No barrier of a metal precursor, or on a nitride, was checked. As a rough test of energies, one molecule's ligand exchanges in r²SCAN+rVV10 released this share of a whole cycle's measured heat, which includes the film's condensation: 72% for Al₂O₃. These checks, and any counts of repeated searches, are from calculations in our DFT code, another code. On our DFT code's structures for 81 cases, VASP's barriers and energies differed from that code's by a mean 0.016 eV in r²SCAN+rVV10 (1.4% of their mean size), by 0.009 eV or less in HSE06-D3(BJ) and RPBE (under 1%), and by 0.031 eV in rev-vdW-DF2 (3%). In the 38 quickest of 64 cases that were repeated whole, r²SCAN+rVV10's values differed by a median 0.013 eV (1%). But three of those searches ended with another path or site, and had values up to fourfold, or 1.5 eV, apart. RPBE has no dispersion term, so can put a state that dispersion binds, as it does a large adsorbed molecule, far too high. The methods' agreement is therefore also counted without it."}, {"for": ["Et", "Me"], "about": "Plane-wave PAW DFT on slabs in VASP 6.6.1, with no zero-point terms. A learned potential proposed the structures, r²SCAN+rVV10 converged them, and any other method is a single point on those. This sort of step missed our check against measurements. Against 4 measured apparent activation energies, of silanes with silica's OH and of water with Al–CH₃, with zero-point terms added, r²SCAN+rVV10 was off by 0.27 eV on average (31% of their mean size), and too low in 2. On the same structures the error was 0.26 eV (30%) in HSE06-D3(BJ), 0.28 eV (33%) in rev-vdW-DF2, 0.48 eV (56%) in RPBE. Of 5 differences over 0.3 eV between those cases, r²SCAN+rVV10 had the right sign in 3, and was off by 0.45 eV (55%) on average. One reference was measured in supercritical CO₂, and one is our slope through two measured rates. No barrier of a metal precursor, or on a nitride, was checked. As a rough test of energies, one molecule's ligand exchanges in r²SCAN+rVV10 released this share of a whole cycle's measured heat, which includes the film's condensation: 72% for Al₂O₃. These checks, and any counts of repeated searches, are from calculations in our DFT code, another code. On our DFT code's structures for 81 cases, VASP's barriers and energies differed from that code's by a mean 0.016 eV in r²SCAN+rVV10 (1.4% of their mean size), by 0.009 eV or less in HSE06-D3(BJ) and RPBE (under 1%), and by 0.031 eV in rev-vdW-DF2 (3%). In the 38 quickest of 64 cases that were repeated whole, r²SCAN+rVV10's values differed by a median 0.013 eV (1%). But three of those searches ended with another path or site, and had values up to fourfold, or 1.5 eV, apart. RPBE has no dispersion term, so can put a state that dispersion binds, as it does a large adsorbed molecule, far too high. The methods' agreement is therefore also counted without it. A value “on a cluster” is a hybrid's on the slab, corrected to the named method on a cluster that is cut from it, and so isn't independent of that hybrid's."}], "members": [{"member": "Cl", "r²SCAN+rVV10": 1.68, "HSE06-D3(BJ)": 1.56, "rev-vdW-DF2": 1.56, "RPBE": 1.35}, {"member": "Et", "note": "Its own record lists a doubt.", "r²SCAN+rVV10": -0.39, "HSE06-D3(BJ)": -0.45, "rev-vdW-DF2": -0.39, "RPBE": -0.74}, {"member": "Me", "note": "Its own record lists a doubt.", "r²SCAN+rVV10": -0.31, "HSE06-D3(BJ)": -0.36, "rev-vdW-DF2": -0.34, "RPBE": -0.57}], "agreement": {"margin": 0.03, "all methods but RPBE": {"on_each_member's_sign": {"agree": 3, "disagree": 0}, "on_each_pair's_order": {"agree": 3, "disagree": 0}}, "all methods": {"on_each_member's_sign": {"agree": 3, "disagree": 0}, "on_each_pair's_order": {"agree": 3, "disagree": 0}}, "HSE06-D3(BJ) against r²SCAN+rVV10": {"on_each_member's_sign": {"agree": 3, "disagree": 0}, "on_each_pair's_order": {"agree": 3, "disagree": 0}, "mean_difference": -0.0767, "mean_absolute_difference_as_percent_of_the_mean_size": 9.7, "mean_absolute_difference_in_changes_between_members_as_percent_of_their_mean_size": 3.4}, "rev-vdW-DF2 against r²SCAN+rVV10": {"on_each_member's_sign": {"agree": 3, "disagree": 0}, "on_each_pair's_order": {"agree": 3, "disagree": 0}, "mean_difference": -0.05, "mean_absolute_difference_as_percent_of_the_mean_size": 6.3, "mean_absolute_difference_in_changes_between_members_as_percent_of_their_mean_size": 5.8}, "RPBE against r²SCAN+rVV10": {"on_each_member's_sign": {"agree": 3, "disagree": 0}, "on_each_pair's_order": {"agree": 3, "disagree": 0}, "mean_difference": -0.313, "mean_absolute_difference_as_percent_of_the_mean_size": 39.5, "mean_absolute_difference_in_changes_between_members_as_percent_of_their_mean_size": 4.3}}}]}